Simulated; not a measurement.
{"formula": "Rb2MnI2Cl4", "space_group": "I4/mmm", "property": "relaxed structure and formation energy", "method": {"name": "r²SCAN+U+rVV10 (U = 1.7 eV on Mn)", "program": "dft", "known_error": "On oxides and halides with a U in our tests, it missed measured formation enthalpies by 0.03 eV per atom and volumes by 2% on average. Its competing phases and elements may have used any of our builds. Put on one zero, their energies agreed within 0.13 meV per atom in nine of ten, but about one magnetic run in fifty ended in another state."}, "notes": ["A learned potential took the relaxation's first steps, and DFT finished it. No distortion of lower symmetry was looked for, except any that an order of spins or orbitals brings, so the crystal may be unstable against one.", "The values with spin–orbit coupling rest on a further run, with no atom moved and the spins started along c. All the others leave it out.", "The hull is built from a list of measured and predicted phases of these elements, in the same method. Most of those were relaxed by a learned potential and then loosely by DFT, which in a few left the potential's cell as it was.", "The energies of the metals with a U, and of O₂, F₂ and Cl₂, each have a shift that is fitted to measured formation enthalpies.", "The formation energy is relative to bcc Rb, Mn's fitted energy, solid I₂ and Cl₂'s fitted energy.", "Our list of phases has no other structure of this formula, so none was compared.", "In our tests on five chlorides and bromides, the gap in r²SCAN with a U was up to 1.5 eV too narrow.", "With spin–orbit coupling a gap in r²SCAN+U+rVV10 is usually too narrow, so it needn't be nearer the real one than the gap without.", "r²SCAN+U+rVV10 can choose the wrong magnetic order, or give one to a crystal that really has none."], "caution": "Some of these results are doubtful; see the notes after them.", "values": {"formation_energy_eV_per_atom": -1.445, "energy_above_hull_meV_per_atom": 132, "band_gap_eV": 0.23, "gap_is_direct": false, "least_direct_gap_eV": 0.63, "density_g_per_cm3": 3.73, "volume_Å3_per_atom": 30.72, "magnetic_order": "ferromagnetic", "kind_of_order_is_decided_in_this_method": true, "net_moment_μB_per_formula_unit": 3.0, "formation_energy_with_spin_orbit_eV_per_atom": -1.445, "band_gap_with_spin_orbit_eV": 0.13, "dimensions_of_bonding": 3, "is_polar": false, "nearest_neighbours_Å": {"Mn–Cl": 2.28, "Mn–I": 2.93, "Rb–Cl": 3.6}, "neighbours": {"Rb": "8 Cl at 3.60 Å and 4 I at 3.96 Å [distorted RbCl₈I₄ cuboctahedron]", "Mn": "4 Cl at 2.28 Å and 2 I at 2.93 Å [MnCl₄I₂ octahedron]", "I": "1 Mn at 2.93 Å, 1 I at 3.20 Å (Mn–I–I 180°) and 4 Rb at 3.96 Å", "Cl": "1 Mn at 2.28 Å and 4 Rb at 3.60 Å"}, "lowest_mixture_of_other_formulas": [{"formula": "Rb2MnCl4", "space_group": "I4/mmm", "share_of_atoms": 0.778, "formation_energy_eV_per_atom": -2.027, "structure_is_from": "the Materials Project"}, {"formula": "I2", "share_of_atoms": 0.222}], "energy_above_that_mixture_meV_per_atom": 132}, "structure": {"cell": {"a": 7.813, "c": 9.06}, "sites": [["Rb", "4d", 0, 0.5, 0.25], ["Mn", "2a", 0, 0, 0], ["I", "4e", 0, 0, 0.3234], ["Cl", "8h", 0.2064, 0.2064, 0]], "relaxed_in": "r²SCAN+U+rVV10 (U = 1.7 eV on Mn)", "before_relaxation": {"source": "a calculated one from the Alexandria database", "space_group": "I4/mmm", "cell": {"a": 7.719, "c": 10.13}, "sites": [["Rb", "4d", 0, 0.5, 0.25], ["Mn", "2a", 0, 0, 0], ["I", "4e", 0, 0, 0.27], ["Cl", "8h", 0.2094, 0.2094, 0]]}}, "notes_on_the_results": {"notes": ["The crystal's relaxation moved far from the starting structure.", "Occupations of the d shells' natural orbitals, out of 1 for each spin, with U = 1.7 eV on Mn: Mn, majority 1.00 × 3, 0.93, 0.64 and minority 0.27, 0.21, 0.07, 0.06 × 2.", "The electrons with a U may settle in several states, and this is the lowest that a search found in this cell.", "The band gap runs from the top of the valence bands at Γ in the minority spin to the bottom of the conduction bands at the zone-boundary point k = (0, 0, 1) in the other. The least direct gap within one spin lies at the zone-boundary point k = (0.5, 0.5, 0). Here k is in the reciprocal axes of the conventional cell."]}, "run_times": {"relaxation_and_ground_state": ["The learned potential PET-OMat, first guess at the structure, which DFT may not use (9 atoms): 12 s on 4 vCPUs (AMD EPYC).", "r²SCAN+U+rVV10 single point, 10 runs (spin-polarised): from 10 s (9 atoms, 16 k-points, light settings) to 33 s (18 atoms, 32 k-points, light settings) on 4 vCPUs (Intel Xeon), summing to 3.2 min.", "r²SCAN+U+rVV10 single point, 5 runs (spin-polarised): from 7 s (18 atoms, 54 k-points, light settings) to 27 s (18 atoms, 64 k-points, light settings) on 16 vCPUs (Intel Xeon), summing to 82 s.", "r²SCAN+U+rVV10 search for the lowest filling of the orbitals, 2 runs (9 atoms, 2×2×2 k-mesh, spin-polarised, light settings): 20 to 28 s each on 4 vCPUs (Intel Xeon).", "r²SCAN+U+rVV10 relaxation, 2 runs (9 atoms, spin-polarised): 10 s (4×4×4 k-mesh, 3 steps) and 30 s (75 k-points, 10 steps) on 16 vCPUs (Intel Xeon).", "r²SCAN+U+rVV10 single point with band energies (9 atoms, 128 k-points, bands at 61 k-points, spin-polarised): 14 s on 16 vCPUs (Intel Xeon).", "r²SCAN+U+rVV10 single point with band energies, 2 runs (9 atoms, spin-polarised): 25 s (75 k-points, bands at 14 k-points) and 33 s (128 k-points, bands at 11 k-points) on 4 vCPUs (Intel Xeon).", "r²SCAN+U+rVV10+SOC single point with band energies, 2 runs (9 atoms, 75 k-points): 10 s (with a search for the band edges over many further k-points) and 16 s (bands at 14 k-points) on 16 vCPUs.", "Together these used 64 vCPU-minutes."]}}